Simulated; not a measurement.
{"what": "Modifying a surface, as before an etch: added I, on bare Ir(100)", "coverage": "8 I atoms in the cell, which is 6.8 per nm², or 1/2 for each (1×1) cell of the unreconstructed face", "series": "The coverage changes, through 1, 4, 8, 12 and 16 in the cell.", "method": "Plane-wave PAW DFT in our DFT code, with a smooth cutoff centred on 570 eV, a Γ-centred 3×3 mesh, a dipole correction, and Gaussian smearing of 0.2 eV, extrapolated to zero. Slabs and gases were relaxed in r²SCAN+rVV10. RPBE and rev-vdW-DF2 are single points on the r²SCAN+rVV10 structures and lattice, and of those only rev-vdW-DF2 has dispersion. The cell keeps the untreated lattice, so a modified layer can be strained. Energies have no zero-point, thermal or spin–orbit terms, and none is a barrier. Each slab's energy had a search for lower electronic states, spin-polarised ones included. Each gas is the lowest of a few shapes, in each functional's own lowest spin, which needn't be the measured ground state.", "starting_surface": "Ir₈₀, over 117.6 Å². The slab was cut from the bulk crystal, with 5 atomic layers. The lowest 2 are held at the bulk's places. It lacks any reconstruction that needs a larger cell or another number of atoms, which the real clean face can have.", "search": "Basin hopping with short anneals, on the learned potentials PET-MAD-XS and PET-MAD-S (1.6), which have no spin, tried 16,389 structures, with the added atoms on the surface, in its bonds and beneath it. The lowest structures at a lower coverage (repeated at other sites) and with other added elements were also tried here, first on a learned potential. The surface's own atoms could move, but none was added or lost. A structure didn't count if a molecule had come off, if two like added atoms had bonded, if one lay among the held atoms, or if it stood over 6 Å above the starting top. DFT calculated 16 of them and relaxed 2, with PET-MAD-S choosing the optimiser's steps. DFT ranked them without spin, apart from the few that had a search for lower states, and then tried 7 of the others again with spin. The lowest in this cell needn't be the real surface's form, nor one that it can reach.", "known_errors": "This kind's check against measurements passed for structures, and missed for energies and levels. In r²SCAN+rVV10, 25 bond lengths of adatoms on metals, Si and Ge were off by a mean 1.3% (0.03 Å), and the commonest site was right in all 30 layers, though for I on Ni(100) the lowest structure was a rebuilt one, and not the measured overlayer. It overbound H, O, Cl and I on metals by a mean 12% of the bond to the free atom (0.41 eV in 14 cases, against a mark of 8%), and by 28% in the four with a halogen. On those 14, rev-vdW-DF2 erred by 12% and RPBE by 5%. They take the lowest calculated coverage, which can be below the measured one. In r²SCAN+rVV10, eight changes of a work function, ionisation energy or electron affinity were off by a mean 38% (0.51 eV, against a mark of 25%), and 11 of 12 measured signs were right. The largest error was 87% (2.6 eV), for O on diamond, where the search found a rebuilt layer that the real surface needn't have. Against nine measured enthalpies of reactions among main-group gases, the bare electronic energies were off by a mean 2% (0.16 eV) in r²SCAN+rVV10, 8% in RPBE, 5% in rev-vdW-DF2 and 2% in HSE06. Against four of tungsten's fluorides, which also lack spin–orbit coupling, r²SCAN+rVV10 overbound by a mean 7% (0.9 eV). Removal energies haven't been checked against measurements, and aren't etch rates. They can jump by several eV between coverages, with how well the hole heals. Of about 1,600 whose remaining atoms another calculation also reached, a fifth were over 10% lower with the rest in its lowest known form. RPBE's removal energies can be far below the others'. In one test each on Si, TiN and HfO₂, relaxing the slabs in RPBE at its own volume raised them by 1, 5 and 19% (up to 0.65 eV), which closed under a fifth of that difference. A second search, twice as hard and from another seed, ended over 0.05 eV a cell above or below the first in 3 of 78 plain overlayers, and in 33 of 76 rebuilt layers. Those 33 differed by a median 3% of the mean reaction energy (0.04 eV), and four by over 10%. On the same structures and one k-point, VASP differed from our DFT code by a mean 0.7% in both 173 reaction energies (0.01 eV) and 100 removal energies (0.03 eV).", "lowest_structure_in_r²SCAN+rVV10": "The added atoms lie on the surface, and break none of its back bonds.", "reaction_energies_eV (negative is downhill)": [{"reaction": "1/2 I₂(g) → I(surface)", "mean_from_the_starting_surface": {"r²SCAN+rVV10": -2.14, "RPBE": -1.19, "rev-vdW-DF2": -1.88}, "methods_on_its_sign": "they agree", "mean_from_4_to_8_in_the_cell": {"r²SCAN+rVV10": -1.6, "RPBE": -0.71, "rev-vdW-DF2": -1.43}}, {"reaction": "I(g) → I(surface)", "mean_from_the_starting_surface": {"r²SCAN+rVV10": -3.18, "RPBE": -2.19, "rev-vdW-DF2": -2.99}, "methods_on_its_sign": "they agree"}, {"reaction": "HI(g) → I(surface) + 1/2 H₂(g)", "mean_from_the_starting_surface": {"r²SCAN+rVV10": -2.09, "RPBE": -1.15, "rev-vdW-DF2": -1.87}, "methods_on_its_sign": "they agree"}], "taking_off_an_atom": {"about": "The energy to take one atom of the surface into the gas, alone or with ligands from within 5 Å. PET-MAD-S ranked up to 12 unlike atoms that have enough within that reach, mostly with only their own and the nearest others, and DFT relaxed what the easiest of those left behind. That had no further search, so each value is an upper bound on its reaction's energy in this cell. A lone atom was taken from a modified site. Bonds and moves are net changes, since a like atom can drop into the hole. Only these products were tried.", "from_this_surface": [{"leaves_as": "Ir(g)", "its_unpaired_electrons_in_r²SCAN+rVV10": 3, "energy_eV": {"r²SCAN+rVV10": 7.91, "RPBE": 6.61, "rev-vdW-DF2": 7.99}, "methods_on_the_sign": "they agree", "bonds_cut": {"Ir–Ir": 8, "Ir–I": 1}, "net_bonds_gained_by_the_rest": {"Ir–I": 1}, "atoms_tried": 1, "largest_move_of_the_rest_Å": 1.14}, {"leaves_as": "IrI₃(g)", "its_unpaired_electrons_in_r²SCAN+rVV10": 2, "energy_eV": {"r²SCAN+rVV10": 7.84, "RPBE": 4.25, "rev-vdW-DF2": 7.32}, "methods_on_the_sign": "they agree", "bonds_cut": {"Ir–Ir": 8, "Ir–I": 5}, "net_bonds_gained_by_the_rest": {"Ir–I": 4}, "its_ligands": "It had 1 of its 3 ligands, and took 2 from other atoms.", "atoms_tried": 1, "largest_move_of_the_rest_Å": 1.54}], "from_the_starting_surface": [{"leaves_as": "Ir(g)", "its_unpaired_electrons_in_r²SCAN+rVV10": 3, "energy_eV": {"r²SCAN+rVV10": 8.32, "RPBE": 7.08, "rev-vdW-DF2": 8.44}, "methods_on_the_sign": "they agree", "bonds_cut": {"Ir–Ir": 8}, "atoms_tried": 1, "largest_move_of_the_rest_Å": 0.06}]}, "the_modified_layer": {"about": "All in r²SCAN+rVV10, as means over each group. For the surface's own atoms, two numbers are the values before and after the modification. Bonds are judged by distance. A back bond joins two of the starting surface's atoms, other than H and terminal groups, and counts as broken once it's 25% longer or another atom has gone into it. ICOHP (more negative for a stronger covalent bond, and not a bond energy) and the bond order ICOBI come from our DFT code's own, still provisional projection, and compare only between bonds of the same elements. Bader's charges are left out where their basins are in doubt. Löwdin's depend on the projection, and show only trends.", "added_atoms": [{"atoms": "8 I, bonded to 2 Ir", "height_over_those_Å": 2.29, "Bader_charge_e": -0.08, "Löwdin_charge_e": -0.03, "I–Ir": {"length_Å": 2.675, "ICOHP_eV": -2.17, "ICOBI": 0.39}}], "lowest_and_highest_added_atom_over_the_starting_top_Å": [2.32, 2.32], "mean_distance_to_the_nearest_like_added_atom_Å": {"I": 3.83}, "the_surface's_atoms": [{"atoms": "16 Ir, bonded to 1 I of the added atoms", "rise_Å": 0.02, "Bader_charge_e": [-0.06, 0.0], "change_of_Löwdin_charge_e": 0.06, "back_bonds_an_atom": {"before": 8.0, "kept": 8.0}, "kept_back_bonds": {"to": "Ir", "length_Å": [2.673, 2.684], "ICOHP_eV": [-1.62, -1.56], "ICOBI": [0.297, 0.276]}}], "broken_back_bonds_in_the_cell": 0}, "levels_eV": {"work_function_before_and_after": {"r²SCAN+rVV10": [5.73, 4.6], "RPBE": [5.4, 4.32], "rev-vdW-DF2": [5.8, 4.62]}, "its_change": {"r²SCAN+rVV10": -1.13, "RPBE": -1.08, "rev-vdW-DF2": -1.18}}, "other_structures": {"others_that_r²SCAN+rVV10_relaxed_to_within_0.01_to_0.2_eV_a_cell": 0, "some_with_other_sites_or_bonds (which needn't be the next lowest)": [{"r²SCAN+rVV10_energy_above_this_one_eV_a_cell": 1.14, "added_atoms": "7 I bonded to 2 Ir; 1 I bonded to 1 Ir. Broken bonds of the surface's own: 7. New ones: 3."}]}, "structure": {"about": "Relaxed in r²SCAN+rVV10, in Cartesian Å, and without its 32 deepest atoms.", "cell": [[10.844, 0.0, 0.0], [0.0, 10.844, 0.0], [0.0, 0.0, 27.0]], "added": ["I 4.07 5.42 11.90", "I 1.36 8.13 11.90", "I 9.49 0.00 11.90", "I 10.84 4.07 11.90", "I 6.78 2.71 11.90", "I 2.71 1.35 11.90", "I 5.42 9.49 11.90", "I 8.13 6.78 11.90"], "others": ["Ir 6.77 1.33 9.61", "Ir 9.48 9.46 9.61", "Ir 9.46 4.06 9.61", "Ir 1.35 6.75 9.61", "Ir 1.38 4.07 9.61", "Ir 4.06 4.04 9.61", "Ir 6.75 6.77 9.61", "Ir 6.80 9.49 9.61", "Ir 9.51 6.78 9.61", "Ir 1.33 1.35 9.61", "Ir 4.04 9.48 9.61", "Ir 4.09 1.36 9.61", "Ir 6.78 4.09 9.61", "Ir 9.49 1.38 9.61", "Ir 1.36 9.51 9.61", "Ir 4.07 6.80 9.61", "Ir 5.41 0.02 7.77", "Ir 8.12 8.15 7.77", "Ir 10.83 5.44 7.77", "Ir 2.70 2.73 7.77", "Ir 5.41 2.72 7.77", "Ir 10.83 8.15 7.77", "Ir 2.70 5.44 7.77", "Ir 8.12 0.01 7.77", "Ir 5.44 5.41 7.77", "Ir 8.15 5.41 7.77", "Ir 0.01 2.69 7.77", "Ir 2.73 8.12 7.77", "Ir 5.44 8.12 7.77", "Ir 8.15 2.70 7.77", "Ir 0.02 10.83 7.77", "Ir 2.73 10.83 7.77", "Ir 4.07 4.06 5.84", "Ir 1.36 4.07 5.84", "Ir 1.35 6.77 5.84", "Ir 4.08 1.36 5.84", "Ir 6.79 9.49 5.84", "Ir 6.78 1.35 5.84", "Ir 9.50 6.78 5.84", "Ir 9.49 9.48 5.84", "Ir 4.07 6.79 5.84", "Ir 4.06 9.49 5.84", "Ir 6.77 6.78 5.84", "Ir 9.48 4.07 5.84", "Ir 1.35 1.35 5.84", "Ir 6.78 4.07 5.84", "Ir 9.49 1.36 5.84", "Ir 1.36 9.50 5.84"]}, "run_times": ["r²SCAN+rVV10 relaxation of the starting surface in our DFT code, with other functionals' single points (80 atoms): 6,289 s on 16 vCPUs (Intel Xeon).", "r²SCAN+rVV10 relaxations of a gas in our DFT code, with other functionals' single points, 6 runs (1 to 4 atoms): 29 to 2,620 s each on 8 vCPUs (AMD EPYC).", "relaxations with the treatment undone, on the learned potential PET-MAD-S (1.6): 31 s on 32 vCPUs (Intel Xeon).", "r²SCAN+rVV10 relaxations of the surfaces that products leave behind, in our DFT code, with other functionals' single points, 2 runs (79 to 87 atoms): 1,375 to 2,452 s each on 32 vCPUs (AMD EPYC, Intel Xeon).", "basin hopping on the learned potentials PET-MAD-XS and PET-MAD-S (1.6), 2 runs (88 atoms): 1,220 to 1,443 s each on 16 vCPUs (AMD EPYC, Intel Xeon).", "r²SCAN+rVV10 relaxations of a coverage's candidates in our DFT code, with other functionals' single points, 2 runs (88 atoms): 4,987 to 5,808 s each on 32 vCPUs (Intel Xeon).", "relaxations with a learned potential, and not DFT, 2 runs (88 atoms): 1 to 2 s each on one shared H100."]}